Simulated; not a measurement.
{"formula": "EuHfRh2", "space_group": "P4/mmm", "property": "optical response and colour of a metal", "method": {"name": "r²SCAN", "program": "dft", "known_error": "In our tests on 21 metals, its reflectance near 633 nm missed the measured one by 4 percentage points in the median, but by 19 to 28 in copper, TiN and AuAl₂, and in an earlier test by 38 in VN."}, "notes": ["The spectrum is that of independent particles, without local fields or spin–orbit coupling. The free electrons' damping isn't calculated, but taken as 0.1 eV. The transitions between bands are smeared by 0.1 eV, and their lifetimes, which would smooth peaks and dips, are left out.", "A reflectance is a flat surface's at normal incidence, and the colour is that of its mirror reflection in daylight. They and ε are means over polarisations. The film is free-standing and has that mean ε, and the sunlight is AM1.5G. The sphere is far smaller than the wavelength, and a value for a range is a mean over photon energy.", "These are the figures of the magnetic order that is given, and can change much with that order. The plasma energy and colour can be far off if the moments are false. r²SCAN misplaces the f levels of Eu, so the transitions from or to them are unreliable.", "The lowest plasmon is taken as the first energy at which ε₁ rises through zero with an ε₂ under 2, or under 5 if that zero is sharp. The strongest peak of energy loss can lie far higher. Over 8 eV ε₁ often grazes zero, so the plasmon can be many eV wide, and another zero could have counted. Its energy hasn't been tested against measurement.", "The remaining notes are on the crystal's structure and ground state.", "r²SCAN puts Eu's filled 4f levels too high, which narrows the gap of a compound of divalent Eu or closes it, and its volume can be 5% too small.", "r²SCAN can choose the wrong magnetic order in a metal."], "caution": "The crystal's structure or ground state is in some doubt; see the notes after the results.", "values": {"unscreened_plasma_energy_of_free_electrons_eV": 3.67, "least_unscreened_plasma_energy_over_polarisations_eV": 3.46, "polarisation_of_plasmon_and_onset": "none, as they are those of the mean ε", "lowest_plasmon_eV": 11.5, "interband_onset_eV": null, "reflectance_percent": {"450 nm": 44, "550 nm": 46, "633 nm": 53, "650 nm": 55}, "permittivity_at_633_nm": {"ε1": -3.1, "ε2": 13}, "interband_ε2": {"0.5 eV": 79, "0.75 eV": 65, "1 eV": 41, "1.25 eV": 25, "1.5 eV": 20, "2 eV": 13, "3 eV": 9.6, "5 eV": 11}, "plasmonic_quality_−ε1/ε2_at_633_nm": 0.23, "colour_CIELAB": {"L*": 74, "a*": 4, "b*": 4, "C*": 5}, "sunlight_absorbed_by_an_opaque_piece_percent": 41, "daylight_through_a_10_nm_film_percent": 34, "width_of_hyperbolic_range_eV": 0.0, "absorption_of_a_small_sphere_in_water_um2_per_um3": {"400 to 700 nm": 20, "700 to 1350 nm": 5.8}, "mean_interband_ε2_from_800_to_2500_nm": 43}, "structure": {"cell": {"a": 3.257, "c": 7.27}, "sites": [["Eu", "1a", 0, 0, 0], ["Hf", "1b", 0, 0, 0.5], ["Rh", "2h", 0.5, 0.5, 0.2927]], "relaxed_in": "r²SCAN", "starting_structure": "a calculated one from the Alexandria database"}, "ground_state": {"method": "r²SCAN", "program": "dft", "energy_above_hull_meV_per_atom": 0, "magnetic_order": "ferromagnetic"}, "notes_on_the_results": {"notes": ["The free electrons' plasma energy is 3.67 eV (3.8 across c and 3.5 along c). The mean ε₁ first rises through zero at 2.22 eV, but with an ε₂ of 12 that is too damped to count as a plasmon. The lowest zero that is sharp, or has little loss, is the plasmon at 11.50 eV.", "Up to 8 eV, the mean ε₂ of the transitions between bands has a local peak of 12 at 4.8 eV. It is already over 1 at 0.3 eV, the lowest energy that is looked at, so no onset is given. A clear window, in which it stays under 1 just above the plasmon, is looked for only where the plasmon lies under 5 eV.", "At 633 nm, by axis, ε is −4.9 + 12i across c and 0.61 + 15i along c. Depending on the polarisation, it reflects 56% across c and 49% along c, a contrast of 7 points.", "The absorption of a small sphere of it in water has no strong, clear peak between 0.5 and 5 eV, but rises to 45 μm² per μm³ by 5 eV. The sphere's plasmon needs ε₁ near −3.5 and a small ε₂.", "From 2.68 eV to 3.24 eV, ε₁ is negative for one polarisation and positive for another, and that is the widest of several such stretches. But to count as hyperbolic it has to be larger in size than ε₂ in both, and no such range is 0.05 eV wide. Within that stretch it comes nearest at 2.94 eV, where ε is 2.1 + 9.0i across c and −2.7 + 12i along c.", "The remaining notes are on the crystal's structure and ground state.", "Spin–orbit coupling takes the ground state's density of states at the Fermi level from 0.56 to 0.74 per eV per atom. So large a change may come from a sharp peak, and is then unreliable."]}, "run_times": {"this_property": ["r²SCAN single point with independent-particle optics (4 atoms, 3,200 k-points, 800-point k-mesh for the optics, 93 bands, k·p interpolation between the k-points, spin-polarised): 77 s on 4 vCPUs (AMD EPYC)."]}}